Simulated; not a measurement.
{"formula": "K2CuVSe4", "space_group": "Fddd", "property": "spin–orbit splittings at the band edges", "method": {"name": "r²SCAN with spin–orbit coupling", "program": "dft", "known_error": "In our tests on 11 semiconductors with no atom heavier than tellurium, r²SCAN's split-off energies were typically 5% under the measured ones (in Carrier and Wei, arXiv:cond-mat/0403409), while its gaps are usually too narrow, and its spin splittings have had only one test against measurement (Sakano et al., arXiv:1205.3005)."}, "notes": ["The bands, and so the gap, were made self-consistent with spin–orbit coupling, with no atom moved.", "The crystal has an inversion, which with time reversal keeps every level twofold, so no band's spins are split.", "Coordinates of k are in the reciprocal axes of the conventional cell.", "The remaining notes are on the crystal's structure and ground state.", "r²SCAN+rVV10 puts Cu's and Ag's filled d levels too high, so such a compound's gap is typically 0.6 to 1.1 eV too narrow, and can close."], "values": {"r²SCAN_gap_without_the_coupling_eV": 1.17, "r²SCAN_gap_with_the_coupling_eV": 1.16, "valence_top_at": "near k = (0.49, 0.01, 0.04)", "conduction_bottom_at": "zone-boundary point k = (0, 0, 1)", "valence_spin_splitting_meV": 0, "valence_spin_splitting_coefficient_α_eV_Å": 0, "conduction_spin_splitting_meV": 0, "conduction_spin_splitting_coefficient_α_eV_Å": 0}, "structure": {"origin_choice": 2, "cell": {"a": 5.588, "b": 13.163, "c": 23.234}, "sites": [["K", "16g", 0.125, 0.125, 0.4444], ["Cu", "8a", 0.125, 0.125, 0.125], ["V", "8b", 0.125, 0.125, 0.625], ["Se", "32h", 0.109, 0.2736, 0.9322]], "relaxed_in": "r²SCAN+rVV10", "starting_structure": "a measured one from the Crystallography Open Database"}, "ground_state": {"method": "r²SCAN+rVV10", "program": "dft", "energy_above_hull_meV_per_atom": 0, "magnetic_order": "none"}, "notes_on_the_results": {"notes": ["Without the coupling, neither edge is a threefold level that lies clear of the other bands, so no split-off energy is given."]}, "run_times": {"this_property": ["r²SCAN single point, 2 runs (16 atoms): 14 s (20 k-points) and 43 s (120 k-points) on 4 vCPUs (AMD EPYC).", "r²SCAN single point with band energies (16 atoms, 20 k-points, bands at 43 k-points): 16 s on 16 vCPUs (AMD EPYC).", "r²SCAN single point with band energies, 2 runs (16 atoms, 20 k-points): 24 s (bands at 15 k-points) and 29 s (bands at 28 k-points) on 4 vCPUs (AMD EPYC).", "r²SCAN+SOC single point with band energies (16 atoms, 20 k-points, with a search for the band edges over many further k-points): 37 s on 16 vCPUs (AMD EPYC).", "Together these used 21 vCPU-minutes."]}}